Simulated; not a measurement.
{"formula": "Cr2Rh6Ir", "space_group": "C2/m", "property": "plasma frequency and Fermi velocity", "method": {"name": "r²SCAN", "program": "The DFT code and BoltzTraP2 26.3.1", "known_error": "In our tests on 28 metals, its plasma frequencies missed the measured ones by 13% in the median and were mostly too high, most of all in the magnets Fe and FeSn, at 1.7 and 2.6 times the measured."}, "notes": ["These are the figures of the magnetic order that is given, and can change much with that order.", "The remaining notes are on the crystal's structure and ground state.", "r²SCAN puts the magnetic metals Cr, Fe and Co too low in energy beside many of their compounds, so one that has been made can seem unstable, most of all where that element is among its competing phases.", "r²SCAN can give a metal moments that are too large, or that the real one lacks, and can choose the wrong order."], "caution": "Some of these results are doubtful; see the notes after them.", "values": {"plasma_frequency_eV": null, "rms_fermi_velocity_1e5_m_per_s": null, "resistivity_times_mean_free_path_1e-16_ohm_m2": null, "spin_polarisation_of_current_percent": null}, "structure": {"cell": {"a": 11.433, "b": 3.771, "c": 6.03, "beta": 108.53}, "sites": [["Cr", "4i", 0.4431, 0, 0.6754], ["Rh", "4i", 0.1092, 0, 0.6642], ["Rh", "4i", 0.2204, 0, 0.3339], ["Rh", "4i", 0.3351, 0, 0.9995], ["Ir", "2a", 0, 0, 0]], "relaxed_in": "r²SCAN", "starting_structure": "a calculated one from the Alexandria database"}, "ground_state": {"method": "r²SCAN", "program": "dft", "energy_above_hull_meV_per_atom": 46, "magnetic_order": "ferromagnetic", "kind_of_order_is_decided_in_this_method": false}, "notes_on_the_results": {"notes": ["The sums over the Fermi surface are at 300 K, without spin–orbit coupling. The plasma frequency is Drude's, unscreened. All electrons are taken to have one mean free path λ, which isn't calculated. Correlations that make electrons heavier are left out. The figures below failed a check, so they are only a guide, and aren't given as values.", "The plasma frequency is 5.14 eV at 20° from c, 5.12 along b and 4.95 at 8° from [101], with a root mean square of 5.07. The root-mean-square velocity is 3.87 × 10⁵ m/s.", "The resistivity times λ is 8.18 × 10⁻¹⁶ Ω m² along b, 8.21 at 10° from [10−1] and 9.14 at 25° from [101], with a harmonic mean of 8.49.", "The mean plasma frequency is 4.61 eV for the majority spin and 2.11 eV for the minority spin, which add in squares. In these sums the two spins have 0.55 and 0.35 states per eV and atom, with root-mean-square velocities of 4.52 and 2.56 × 10⁵ m/s. With one relaxation time, the current's spin polarisation is 65%, in favour of the majority spin.", "These figures aren't quite converged: between the two densest k-meshes that were used, the lowest, the middle and the highest plasma frequency differ by 0.24, 0.22 and 0.20 eV, and their root mean square by 4%.", "These figures fail our check of the slopes at some points, where the interpolated ones are about 7% too shallow.", "The remaining notes are on the crystal's structure and ground state.", "The magnetic order is undecided, since the lowest states are too close to rank with confidence."]}, "run_times": {"this_property": ["r²SCAN single point with band energies, 38 runs (9 atoms, 864 k-points, spin-polarised): from 29 s (bands at 320 k-points) to 46 s (bands at 475 k-points) on 16 vCPUs, summing to 23 min.", "BoltzTraP2, band interpolation and Boltzmann transport, 3 runs (9 atoms): from 8 s (19 bands, 180 irreducible k-points) to 22 s (20 bands, 1,313 irreducible k-points) on 4 vCPUs (AMD EPYC), summing to 42 s.", "BoltzTraP2, band interpolation and Boltzmann transport, 2 runs (9 atoms, 20 bands): 78 s (3,350 irreducible k-points) and 6.9 min (10,432 irreducible k-points) on 32 vCPUs (AMD EPYC).", "Together these used 11 vCPU-hours."]}}